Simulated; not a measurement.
{"formula": "Ag2AuZn", "space_group": "I4/mmm", "property": "orbital make-up of the electronic states", "method": {"name": "r²SCAN, with Löwdin's projections of the states", "program": "our DFT code", "known_error": "In our tests on 61 crystals, our DFT code and VASP agreed within 0.05 eV on a centre and 1 point on a share nine times in ten, but another choice of orbitals often changes a share by 10 to 60% of itself, and typically moves a centre by 0.1 eV, or by 0.3 for an early metal's d and 0.7 for a metal's p."}, "notes": ["Our DFT code projects the states on free atoms' orbitals, made orthogonal by Löwdin's method, and our own script averages over energy, so counts and shares are approximate.", "A shell's centre is the mean energy of the middle 80% of its filled states, over all its element's atoms, and its marks are the means around their 10% and 90% points. Its count includes its share of the bonds, so a formally empty shell has one too.", "In our tests against measurement (in arXiv:1505.05245 and arXiv:2007.11150), r²SCAN put the d states of Zn and Cd 1.6 to 3.2 eV too high.", "Energies are from the Fermi level, and states are counted down to −12 eV, or −17 for Zn 3d. A shell may have gaps between its marks, so its centre is a mean and needn't be a level. Weight in a distant band can pull a mark far out, and the centre too.", "Densities of states are of both spins, and are converged to about 5%, except beside narrow peaks and in dips. Those at the Fermi level are averaged over about 0.1 eV, so beside a steep edge they take in its tail.", "These states are calculated without spin–orbit coupling, which would split Au 5d."], "caution": "Some of these results are doubtful; see the notes after them.", "structure": {"cell": {"a": 4.234, "c": 14.684}, "sites": [["Ag", "4c", 0, 0.5, 0], ["Ag", "4e", 0, 0, 0.1315], ["Au", "4e", 0, 0, 0.3609], ["Zn", "4d", 0, 0.5, 0.25]], "relaxed_in": "r²SCAN", "starting_structure": "a calculated one from the Alexandria database"}, "values": {"filled_shells": {"Ag 4d": {"electrons_per_atom": 9.9, "centre_eV": -4.87, "lower_mark_eV": -6.3, "upper_mark_eV": -3.5}, "Au 5d": {"electrons_per_atom": 9.8, "centre_eV": -4.86, "lower_mark_eV": -6.6, "upper_mark_eV": -3.4}, "Zn 3d": {"electrons_per_atom": 10.0, "centre_eV": -7.86, "lower_mark_eV": -8.2, "upper_mark_eV": -6.8}}, "states_at_the_fermi_level_per_eV_per_atom": 0.28, "mean_states_per_eV_per_atom_in_ranges_from_the_fermi_level": {"−1.5 to 0 eV": 0.26, "−0.3 to 0 eV": 0.26, "0 to 0.3 eV": 0.27, "0 to 1.5 eV": 0.24}, "shares_at_the_fermi_level_percent": {"Ag 4d": 8, "Au 5d": 6, "Zn 3d": 1, "the rest": 86}, "states_at_the_fermi_level_per_eV_per_atom_of_its_element": {"Ag 4d": 0.042, "Au 5d": 0.068, "Zn 3d": 0.006}}, "ground_state": {"method": "r²SCAN", "program": "our DFT code", "energy_above_hull_meV_per_atom": 11, "magnetic_order": "none"}, "notes_on_the_results": {"notes": ["Within 1.5 eV of the Fermi level the density of states, per eV and atom and averaged over about 0.1 eV, is highest (0.28) at the Fermi level. Within 1.5 eV of the Fermi level it is lowest (0.21) at the upper end of that range.", "The rest of the states lies in shells that aren't named, such as most elements' outer s, or in no orbital, as between the atoms. At the Fermi level it is so large that the named shells are a poor description. Most metals' empty p shells aren't projected on, so their neighbours' counts and shares take in part of that weight."]}, "run_times": {"this_property": ["Our DFT code, r²SCAN single point with density of states (8 atoms, 9×9×9 k-mesh, 16×16×16 k-mesh for the density of states): 23 s on 16 vCPUs (AMD EPYC)."]}}